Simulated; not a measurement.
{"formula": "BaO2", "space_group": "Cmce", "property": "orbital make-up of the electronic states", "method": {"name": "r²SCAN, with Löwdin's projections of the states", "program": "our DFT code", "known_error": "In our tests on 61 crystals, our DFT code and VASP agreed within 0.05 eV on a centre and 1 point on a share nine times in ten, but another choice of orbitals often changes a share by 10 to 60% of itself, and typically moves a centre by 0.1 eV, or by 0.3 for an early metal's d and 0.7 for a metal's p."}, "notes": ["Our DFT code projects the states on free atoms' orbitals, made orthogonal by Löwdin's method, and our own script averages over energy, so counts and shares are approximate.", "A shell's centre is the mean energy of the middle 80% of its filled states, over all its element's atoms, and its marks are the means around their 10% and 90% points. Its count includes its share of the bonds, so a formally empty shell has one too.", "What a shell has below the lowest energy that is counted, as in the 2s bands of N, O and F, is left out, so its count can be short.", "Energies are from the valence-band top, and states are counted down to −12 eV, or −17 for Ba 5p. A shell may have gaps between its marks, so its centre is a mean and needn't be a level. Weight in a distant band can pull a mark far out, and the centre too.", "The shares of the highest filled and the lowest empty state are means over any states that are degenerate with them. Those within 0.3 eV can differ, since a flatter band nearby can outweigh that state.", "The rest of the states lies in shells that aren't named, such as most elements' outer s, or in no orbital, as between the atoms. Most metals' empty p shells aren't projected on, so their neighbours' counts and shares take in part of that weight.", "The empty d shell of Ba is projected on for the shares, and not for the counts.", "The d shell of Ba is wide enough to take in part of the neighbours' states, so its weight in the filled states can be too high.", "These states are calculated without spin–orbit coupling, which would split Ba 5p.", "The remaining notes are on the crystal's structure and ground state.", "The gap in r²SCAN is typically 20 to 30% too narrow, by our tests."], "structure": {"cell": {"a": 13.581, "b": 8.14, "c": 7.658}, "sites": [["Ba", "8d", 0.2299, 0, 0], ["Ba", "8f", 0, 0.1848, 0.3581], ["O", "16g", 0.1157, 0.0821, 0.7002], ["O", "16g", 0.1392, 0.239, 0.6113]], "relaxed_in": "r²SCAN", "starting_structure": "a calculated one from the Alexandria database"}, "values": {"filled_shells": {"Ba 5p": {"electrons_per_atom": 5.9, "centre_eV": -11.46, "lower_mark_eV": -12.0, "upper_mark_eV": -10.1}, "O 2p": {"electrons_per_atom": 4.7, "centre_eV": -3.0, "lower_mark_eV": -5.6, "upper_mark_eV": -0.4}}, "shares_within_0.3_eV_of_the_valence_band_top_percent": {"O 2p": 94, "Ba 5d": 3, "the rest": 3}, "shares_within_0.3_eV_of_the_conduction_band_bottom_percent": {"Ba 5d": 53, "O 2p": 21, "the rest": 27}, "shares_of_the_highest_filled_state_percent": {"O 2p": 95, "Ba 5d": 3, "the rest": 2}, "shares_of_the_lowest_empty_state_percent": {"Ba 5d": 77, "O 2p": 10, "the rest": 13}}, "ground_state": {"method": "r²SCAN", "program": "our DFT code", "energy_above_hull_meV_per_atom": 73, "magnetic_order": "none"}, "notes_on_the_results": {"notes": ["The highest energy at which Ba 5p holds most of the states is −10.90 eV, and the next band begins 5.15 eV above that.", "The remaining notes are on the crystal's structure and ground state.", "The crystal lies 73 meV per atom above another structure of this formula, a measured one (COD 9013413) in space group I4/mmm."]}, "run_times": {"this_property": ["Our DFT code, r²SCAN single point with density of states, 2 runs (24 atoms, 4×4×4 k-mesh, 8×8×8 k-mesh for the density of states): 45 to 50 s each on 16 vCPUs (AMD EPYC).", "Of these, the runs added for the analysis of the shells (methods run: r²SCAN) used 12 vCPU-minutes.", "Of these, the runs added for the analysis of the band edges (methods run: r²SCAN) used 13 vCPU-minutes.", "A calculation may also rest on runs that weren't added for it."]}}